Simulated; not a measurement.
{"material": "amorphous Y₀.₉Si₀.₁O₁.₅₅ on 4H-SiC", "family": "amorphous insulators on GaN and silicon carbide", "design": {"channel": "4H-SiC", "host": "Y", "guest": "Si", "share": 0.1, "nitrogen": 0}, "what": "one periodic stack of amorphous Y₀.₉Si₀.₁O₁.₅₅ and 4H-SiC(0001), with two interfaces", "formula": "Y34C120H24O71Si124", "method": "Quenched from the melt with the learned potential PET-MAD, and partly relaxed in r²SCAN with the channel's inner planes held. The barriers use this stack's line-up, HSE06 edges for the channel, and dielectric-dependent PBE0 edges for the vibrating glass. The channel is two mirrored halves, whose backs are capped with hydrogen and face each other across a gap.", "check_against_measurements": {"summary": "Barriers for holes were compared with 18 photoemission values from three groups, mostly of simple oxides on GaN. A change of insulator within one group's values was 0.63 eV off, against 1.03 eV for predicting no change, but among the metal oxides alone it was hardly better than predicting no change. Barriers for electrons failed the same check (1.6 eV off, no better than no change), and oxynitrides, the interface's own dipole and the other properties are unchecked.", "properties": {"barrier for holes": {"bar": "missed, with an error in a change of 0.63 eV, where 0.5 was allowed and predicting no change gives 1.03", "least_change_taken_as_resolved": "0.65 eV"}}, "failed": {"barrier for electrons": "an error in a change of 1.63 eV, against a bar of 0.50 and 1.60 for predicting no change"}}, "known_limit": "Against 12 measured cases on GaN and SiC, ten of this method's conduction edges were within about 0.8 eV, as often high as low. MgO's was about 3 eV too low, and that of an oxide of Al and Ti 1.5 eV too high. So a change in the barrier for electrons between insulators was no better than predicting none.", "caveats": ["By our own rule, a cell is partly crystallised if its cations' strongest Bragg peak is over half a perfect crystal's. Glassy ones have 0.15 to 0.4 of it, and some lie between.", "The hybrid's gaps of these glasses can miss those of real films by about 2 eV either way. Silica's is 9.9 eV against a measured 8.9 (Afanas'ev and Stesmans, 2000), and MgO's barriers on GaN are 2.3 eV for holes and 0.1 for electrons, against a measured 1.2 and 2.8 (Supardan and colleagues, 2019)."], "quench_ps": 13.8, "partly_crystallised": false, "strongest_bragg_peak_of_the_cations": 0.411, "barriers_ev": {"electrons": 0.567, "holes": 2.323}, "r2scan_gap_at_one_k_point_ev": 1.873, "largest_force_left_ev_angstrom": 0.827, "structure_from_learned_potential": {"lattice_angstrom": [[9.228, 5.328, 0.0], [-9.228, 5.328, 0.0], [0.0, 0.0, 45.849]], "sites_fractional": [["Si", 0.9992, 0.501, 0.5975], ["Si", 0.1673, 0.8402, 0.598], ["Si", 0.9961, 0.9985, 0.5989], ["Si", 0.1651, 0.3355, 0.5974], ["Si", 0.3332, 0.6718, 0.5976], ["Si", 0.329, 0.1665, 0.5994], ["Si", 0.4962, 0.5009, 0.5962], ["Si", 0.6674, 0.8341, 0.5975], ["Si", 0.5005, 0.0024, 0.5987], ["Si", 0.663, 0.3309, 0.598], ["Si", 0.8278, 0.6634, 0.5994], ["Si", 0.8322, 0.166, 0.5979], ["C", 0.1655, 0.6699, 0.5845], ["C", 0.3346, 0.0038, 0.5844], ["C", 0.1633, 0.166, 0.585], ["C", 0.3304, 0.503, 0.5837], ["C", 0.5006, 0.8359, 0.5844], ["C", 0.4966, 0.3322, 0.5845], ["C", 0.6657, 0.6666, 0.5838], ["C", 0.8332, 0.0003, 0.584], ["C", 0.6657, 0.1668, 0.5842], ["C", 0.8308, 0.4993, 0.5849], ["C", 0.9957, 0.8319, 0.5852], ["C", 0.9987, 0.3345, 0.584], ["Si", 0.1665, 0.6673, 0.543], ["Si", 0.3339, 0.001, 0.5432], ["Si", 0.1659, 0.1662, 0.5433], ["Si", 0.3326, 0.5006, 0.5426], ["Si", 0.5001, 0.834, 0.543], ["Si", 0.4992, 0.3324, 0.5431], ["Si", 0.667, 0.6668, 0.5428], ["Si", 0.8336, 0.0001, 0.5429], ["Si", 0.6662, 0.1665, 0.543], ["Si", 0.8328, 0.5, 0.5432], ["Si", 0.9988, 0.8329, 0.5434], ["Si", 0.9997, 0.3335, 0.5428], ["C", 0.1667, 0.5, 0.5292], ["C", 0.3333, 0.8333, 0.5292], ["C", 0.1667, 1.0, 0.5292], ["C", 0.3333, 0.3333, 0.5292], ["C", 0.5, 0.6667, 0.5292], ["C", 0.5, 0.1667, 0.5292], ["C", 0.6667, 0.5, 0.5292], ["C", 0.8333, 0.8333, 0.5292], ["C", 0.6667, 1.0, 0.5292], ["C", 0.8333, 0.3333, 0.5292], ["C", 0.0, 0.6667, 0.5292], ["C", 0.0, 0.1667, 0.5292], ["Si", 0.1667, 0.5, 0.4879], ["Si", 0.3333, 0.8333, 0.4879], ["Si", 0.1667, 1.0, 0.4879], ["Si", 0.3333, 0.3333, 0.4879], ["Si", 0.5, 0.6667, 0.4879], ["Si", 0.5, 0.1667, 0.4879], ["Si", 0.6667, 0.5, 0.4879], ["Si", 0.8333, 0.8333, 0.4879], ["Si", 0.6667, 1.0, 0.4879], ["Si", 0.8333, 0.3333, 0.4879], ["Si", 0.0, 0.6667, 0.4879], ["Si", 0.0, 0.1667, 0.4879], ["C", 0.1667, 0.6667, 0.4741], ["C", 0.3333, 0.0, 0.4741], ["C", 0.1667, 0.1667, 0.4741], ["C", 0.3333, 0.5, 0.4741], ["C", 0.5, 0.8333, 0.4741], ["C", 0.5, 0.3333, 0.4741], ["C", 0.6667, 0.6667, 0.4741], ["C", 0.8333, 0.0, 0.4741], ["C", 0.6667, 0.1667, 0.4741], ["C", 0.8333, 0.5, 0.4741], ["C", 0.0, 0.8333, 0.4741], ["C", 0.0, 0.3333, 0.4741], ["Si", 0.1667, 0.6667, 0.4329], ["Si", 0.3333, 0.0, 0.4329], ["Si", 0.1667, 0.1667, 0.4329], ["Si", 0.3333, 0.5, 0.4329], ["Si", 0.5, 0.8333, 0.4329], ["Si", 0.5, 0.3333, 0.4329], ["Si", 0.6667, 0.6667, 0.4329], ["Si", 0.8333, 0.0, 0.4329], ["Si", 0.6667, 0.1667, 0.4329], ["Si", 0.8333, 0.5, 0.4329], ["Si", 0.0, 0.8333, 0.4329], ["Si", 0.0, 0.3333, 0.4329], ["C", 1.0, 0.5, 0.4193], ["C", 0.1667, 0.8333, 0.4193], ["C", 0.0, 0.0, 0.4193], ["C", 0.1667, 0.3333, 0.4193], ["C", 0.3333, 0.6667, 0.4193], ["C", 0.3333, 0.1667, 0.4193], ["C", 0.5, 0.5, 0.4193], ["C", 0.6667, 0.8333, 0.4193], ["C", 0.5, 1.0, 0.4193], ["C", 0.6667, 0.3333, 0.4193], ["C", 0.8333, 0.6667, 0.4193], ["C", 0.8333, 0.1667, 0.4193], ["Si", 1.0, 0.5, 0.378], ["Si", 0.1667, 0.8333, 0.378], ["Si", 0.0, 0.0, 0.378], ["Si", 0.1667, 0.3333, 0.378], ["Si", 0.3333, 0.6667, 0.378], ["Si", 0.3333, 0.1667, 0.378], ["Si", 0.5, 0.5, 0.378], ["Si", 0.6667, 0.8333, 0.378], ["Si", 0.5, 1.0, 0.378], ["Si", 0.6667, 0.3333, 0.378], ["Si", 0.8333, 0.6667, 0.378], ["Si", 0.8333, 0.1667, 0.378], ["C", 0.1667, 0.6667, 0.3643], ["C", 0.3333, 0.0, 0.3643], ["C", 0.1667, 0.1667, 0.3643], ["C", 0.3333, 0.5, 0.3643], ["C", 0.5, 0.8333, 0.3643], ["C", 0.5, 0.3333, 0.3643], ["C", 0.6667, 0.6667, 0.3643], ["C", 0.8333, 0.0, 0.3643], ["C", 0.6667, 0.1667, 0.3643], ["C", 0.8333, 0.5, 0.3643], ["C", 0.0, 0.8333, 0.3643], ["C", 0.0, 0.3333, 0.3643], ["H", 0.1667, 0.6667, 0.3409], ["H", 0.3333, 0.0, 0.3409], ["H", 0.1667, 0.1667, 0.3409], ["H", 0.3333, 0.5, 0.3409], ["H", 0.5, 0.8333, 0.3409], ["H", 0.5, 0.3333, 0.3409], ["H", 0.6667, 0.6667, 0.3409], ["H", 0.8333, 0.0, 0.3409], ["H", 0.6667, 0.1667, 0.3409], ["H", 0.8333, 0.5, 0.3409], ["H", 0.0, 0.8333, 0.3409], ["H", 0.0, 0.3333, 0.3409], ["Si", 0.0061, 0.5077, 0.9993], ["Si", 0.1713, 0.8398, 0.998], ["Si", 0.0032, 0.0026, 0.9996], ["Si", 0.1713, 0.3328, 0.9992], ["Si", 0.3313, 0.6648, 0.001], ["Si", 0.3403, 0.1725, 0.0008], ["Si", 0.502, 0.5049, 0.9985], ["Si", 0.6666, 0.8373, 0.001], ["Si", 0.5, 0.0048, 0.9995], ["Si", 0.6728, 0.3427, 0.9981], ["Si", 0.8365, 0.6709, 0.9981], ["Si", 0.836, 0.171, 0.0076], ["C", 0.1689, 0.6718, 0.0137], ["C", 0.336, 0.0037, 0.014], ["C", 0.1689, 0.1675, 0.0136], ["C", 0.3343, 0.5, 0.0138], ["C", 0.4994, 0.836, 0.0136], ["C", 0.5065, 0.34, 0.0135], ["C", 0.6698, 0.6711, 0.0129], ["C", 0.8362, 0.0032, 0.014], ["C", 0.6688, 0.1721, 0.0129], ["C", 0.838, 0.5053, 0.0127], ["C", 0.0018, 0.8358, 0.0129], ["C", 0.0044, 0.3378, 0.0131], ["Si", 0.1668, 0.6682, 0.0547], ["Si", 0.3331, 0.9999, 0.0548], ["Si", 0.1675, 0.1667, 0.0548], ["Si", 0.3339, 0.4996, 0.0548], ["Si", 0.499, 0.8332, 0.0549], ["Si", 0.5014, 0.3351, 0.0545], ["Si", 0.667, 0.6667, 0.0544], ["Si", 0.834, 0.9998, 0.0558], ["Si", 0.6661, 0.1678, 0.0553], ["Si", 0.834, 0.5016, 0.0543], ["Si", 0.0006, 0.8335, 0.0543], ["Si", 0.0015, 0.3349, 0.0554], ["C", 0.1667, 0.5, 0.0685], ["C", 0.3333, 0.8333, 0.0685], ["C", 0.1667, 1.0, 0.0685], ["C", 0.3333, 0.3333, 0.0685], ["C", 0.5, 0.6667, 0.0685], ["C", 0.5, 0.1667, 0.0685], ["C", 0.6667, 0.5, 0.0685], ["C", 0.8333, 0.8333, 0.0685], ["C", 0.6667, 1.0, 0.0685], ["C", 0.8333, 0.3333, 0.0685], ["C", 0.0, 0.6667, 0.0685], ["C", 0.0, 0.1667, 0.0685], ["Si", 0.1667, 0.5, 0.1098], ["Si", 0.3333, 0.8333, 0.1098], ["Si", 0.1667, 1.0, 0.1098], ["Si", 0.3333, 0.3333, 0.1098], ["Si", 0.5, 0.6667, 0.1098], ["Si", 0.5, 0.1667, 0.1098], ["Si", 0.6667, 0.5, 0.1098], ["Si", 0.8333, 0.8333, 0.1098], ["Si", 0.6667, 1.0, 0.1098], ["Si", 0.8333, 0.3333, 0.1098], ["Si", 0.0, 0.6667, 0.1098], ["Si", 0.0, 0.1667, 0.1098], ["C", 0.1667, 0.6667, 0.1236], ["C", 0.3333, 0.0, 0.1236], ["C", 0.1667, 0.1667, 0.1236], ["C", 0.3333, 0.5, 0.1236], ["C", 0.5, 0.8333, 0.1236], ["C", 0.5, 0.3333, 0.1236], ["C", 0.6667, 0.6667, 0.1236], ["C", 0.8333, 0.0, 0.1236], ["C", 0.6667, 0.1667, 0.1236], ["C", 0.8333, 0.5, 0.1236], ["C", 0.0, 0.8333, 0.1236], ["C", 0.0, 0.3333, 0.1236], ["Si", 0.1667, 0.6667, 0.1648], ["Si", 0.3333, 0.0, 0.1648], ["Si", 0.1667, 0.1667, 0.1648], ["Si", 0.3333, 0.5, 0.1648], ["Si", 0.5, 0.8333, 0.1648], ["Si", 0.5, 0.3333, 0.1648], ["Si", 0.6667, 0.6667, 0.1648], ["Si", 0.8333, 0.0, 0.1648], ["Si", 0.6667, 0.1667, 0.1648], ["Si", 0.8333, 0.5, 0.1648], ["Si", 0.0, 0.8333, 0.1648], ["Si", 0.0, 0.3333, 0.1648], ["C", 1.0, 0.5, 0.1784], ["C", 0.1667, 0.8333, 0.1784], ["C", 0.0, 0.0, 0.1784], ["C", 0.1667, 0.3333, 0.1784], ["C", 0.3333, 0.6667, 0.1784], ["C", 0.3333, 0.1667, 0.1784], ["C", 0.5, 0.5, 0.1784], ["C", 0.6667, 0.8333, 0.1784], ["C", 0.5, 1.0, 0.1784], ["C", 0.6667, 0.3333, 0.1784], ["C", 0.8333, 0.6667, 0.1784], ["C", 0.8333, 0.1667, 0.1784], ["Si", 1.0, 0.5, 0.2197], ["Si", 0.1667, 0.8333, 0.2197], ["Si", 0.0, 0.0, 0.2197], ["Si", 0.1667, 0.3333, 0.2197], ["Si", 0.3333, 0.6667, 0.2197], ["Si", 0.3333, 0.1667, 0.2197], ["Si", 0.5, 0.5, 0.2197], ["Si", 0.6667, 0.8333, 0.2197], ["Si", 0.5, 1.0, 0.2197], ["Si", 0.6667, 0.3333, 0.2197], ["Si", 0.8333, 0.6667, 0.2197], ["Si", 0.8333, 0.1667, 0.2197], ["C", 0.1667, 0.6667, 0.2334], ["C", 0.3333, 0.0, 0.2334], ["C", 0.1667, 0.1667, 0.2334], ["C", 0.3333, 0.5, 0.2334], ["C", 0.5, 0.8333, 0.2334], ["C", 0.5, 0.3333, 0.2334], ["C", 0.6667, 0.6667, 0.2334], ["C", 0.8333, 0.0, 0.2334], ["C", 0.6667, 0.1667, 0.2334], ["C", 0.8333, 0.5, 0.2334], ["C", 0.0, 0.8333, 0.2334], ["C", 0.0, 0.3333, 0.2334], ["H", 0.1667, 0.6667, 0.2568], ["H", 0.3333, 0.0, 0.2568], ["H", 0.1667, 0.1667, 0.2568], ["H", 0.3333, 0.5, 0.2568], ["H", 0.5, 0.8333, 0.2568], ["H", 0.5, 0.3333, 0.2568], ["H", 0.6667, 0.6667, 0.2568], ["H", 0.8333, 0.0, 0.2568], ["H", 0.6667, 0.1667, 0.2568], ["H", 0.8333, 0.5, 0.2568], ["H", 0.0, 0.8333, 0.2568], ["H", 0.0, 0.3333, 0.2568], ["O", 0.2327, 0.7706, 0.7485], ["Y", 0.309, 0.2733, 0.7308], ["Y", 0.8181, 0.8319, 0.934], ["Y", 0.5094, 0.3531, 0.9346], ["Y", 0.4669, 0.9708, 0.7428], ["Si", 0.9518, 0.2932, 0.8843], ["O", 0.2463, 0.8325, 0.8472], ["Y", 0.8984, 0.1313, 0.7238], ["O", 0.178, 0.8548, 0.9629], ["O", 0.893, 0.8797, 0.8348], ["O", 0.7315, 0.3838, 0.7869], ["Y", 0.3329, 0.5102, 0.6631], ["Y", 0.0578, 0.0472, 0.805], ["O", 0.9979, 0.2164, 0.8135], ["O", 0.3531, 0.0926, 0.7297], ["O", 0.8345, 0.1679, 0.6331], ["O", 0.6369, 0.8391, 0.804], ["O", 0.1942, 0.0759, 0.8435], ["O", 0.9124, 0.605, 0.7434], ["O", 0.1671, 0.3284, 0.9641], ["Y", 0.8134, 0.2232, 0.7909], ["O", 0.5018, 0.5086, 0.9632], ["O", 0.3149, 0.4913, 0.7433], ["O", 0.9601, 0.5303, 0.694], ["O", 0.6711, 0.8542, 0.9657], ["O", 0.5364, 0.4143, 0.7485], ["O", 0.2762, 0.6434, 0.6899], ["O", 0.0003, 0.9074, 0.9054], ["O", 0.616, 0.7781, 0.9095], ["O", 0.3189, 0.1629, 0.6354], ["Y", 0.8239, 0.8295, 0.6661], ["O", 0.6759, 0.8363, 0.633], ["O", 0.6566, 0.3049, 0.6896], ["Si", 0.4829, 0.6963, 0.8865], ["O", 0.6822, 0.3532, 0.9625], ["O", 0.0009, 0.5032, 0.6338], ["Si", 0.7021, 0.8632, 0.7716], ["O", 0.3386, 0.6758, 0.9038], ["O", 0.4884, 0.5015, 0.6316], ["O", 0.3341, 0.6815, 0.6339], ["O", 0.506, 0.0124, 0.9644], ["O", 0.326, 0.2112, 0.9063], ["O", 0.6765, 0.1072, 0.828], ["Y", 0.8582, 0.3236, 0.6637], ["Y", 0.4888, 0.6317, 0.8256], ["Y", 0.8776, 0.5214, 0.9289], ["O", 0.5277, 0.8096, 0.859], ["O", 0.9731, 0.6346, 0.828], ["Y", 0.7385, 0.4475, 0.8552], ["O", 0.1335, 0.375, 0.8814], ["O", 0.2527, 0.6008, 0.813], ["O", 0.9034, 0.3743, 0.8597], ["O", 0.6866, 0.4556, 0.9011], ["O", 0.6985, 0.1592, 0.7457], ["O", 0.5139, 0.2669, 0.8438], ["Y", 0.5539, 0.6244, 0.7301], ["O", 0.027, 0.2996, 0.6899], ["O", 0.0562, 0.8594, 0.7819], ["Y", 0.206, 0.7785, 0.7981], ["O", 0.8494, 0.0204, 0.7689], ["Y", 0.125, 0.5896, 0.8586], ["Y", 0.0463, 0.8485, 0.8623], ["O", 0.7545, 0.6135, 0.7008], ["Y", 0.7068, 0.3647, 0.7373], ["Y", 0.1466, 0.546, 0.7286], ["Y", 0.2977, 0.2888, 0.8644], ["Y", 0.5412, 0.8609, 0.6675], ["Y", 0.4574, 0.1285, 0.6683], ["O", 0.0302, 0.7974, 0.696], ["O", 0.3493, 0.1812, 0.9656], ["Y", 0.6205, 0.4741, 0.6634], ["O", 0.9905, 0.9932, 0.6356], ["O", 0.868, 0.1204, 0.8832], ["Y", 0.7622, 0.9805, 0.8467], ["O", 0.3256, 0.6557, 0.9653], ["O", 0.0853, 0.0883, 0.7137], ["O", 0.6589, 0.3268, 0.6342], ["O", 0.3996, 0.9954, 0.7929], ["O", 0.5045, 0.0048, 0.6348], ["O", 0.5747, 0.8333, 0.7478], ["O", 0.1738, 0.8552, 0.6332], ["Y", 0.4832, 0.8331, 0.9411], ["O", 0.3662, 0.3322, 0.6836], ["O", 0.0025, 0.3543, 0.757], ["Y", 0.1424, 0.6912, 0.6613], ["Y", 0.1303, 0.1721, 0.6649], ["Y", 0.18, 0.0279, 0.9358], ["Y", 0.1687, 0.4744, 0.9335], ["Y", 0.1813, 0.3878, 0.7892], ["O", 0.6475, 0.5488, 0.8196], ["Y", 0.841, 0.6425, 0.7915], ["O", 0.4558, 0.5459, 0.8726], ["O", 0.3502, 0.3991, 0.8193], ["O", 0.0085, 0.6465, 0.8902], ["Y", 0.4528, 0.0374, 0.8381], ["O", 0.0209, 0.5124, 0.964], ["O", 0.17, 0.3411, 0.6333], ["Si", 0.9132, 0.6396, 0.709], ["O", 0.8371, 0.6722, 0.9619], ["O", 0.736, 0.7349, 0.7624], ["O", 0.7679, 0.9699, 0.6905], ["O", 0.555, 0.6596, 0.6824], ["Y", 0.4898, 0.33, 0.798], ["O", 0.4563, 0.9623, 0.6943], ["O", 0.9416, 0.3585, 0.9161], ["Y", 0.1336, 0.9238, 0.7373], ["O", 0.2328, 0.2092, 0.7755], ["O", 0.9931, 0.9987, 0.9639], ["O", 0.8105, 0.6529, 0.6358]]}, "structure_after_r2scan": {"lattice_angstrom": [[9.228, 5.328, 0.0], [-9.228, 5.328, 0.0], [0.0, 0.0, 45.849]], "sites_fractional": [["Si", 0.0034, 0.501, 0.5978], ["Si", 0.1726, 0.8409, 0.5998], ["Si", 0.9983, 0.9945, 0.5994], ["Si", 0.1672, 0.3322, 0.598], ["Si", 0.3367, 0.6719, 0.5979], ["Si", 0.3406, 0.1723, 0.5995], ["Si", 0.503, 0.5023, 0.5954], ["Si", 0.6699, 0.8321, 0.5964], ["Si", 0.5046, 0.0035, 0.5988], ["Si", 0.6721, 0.3344, 0.596], ["Si", 0.832, 0.6617, 0.5988], ["Si", 0.8388, 0.1662, 0.5981], ["C", 0.1695, 0.6711, 0.5852], ["C", 0.3379, 0.0043, 0.5851], ["C", 0.1681, 0.1646, 0.5859], ["C", 0.3332, 0.5015, 0.5844], ["C", 0.5031, 0.8359, 0.5844], ["C", 0.5037, 0.3349, 0.5835], ["C", 0.6702, 0.667, 0.583], ["C", 0.8368, 0.0001, 0.5841], ["C", 0.6711, 0.1664, 0.5842], ["C", 0.8378, 0.501, 0.5836], ["C", 0.0013, 0.8312, 0.5857], ["C", 0.0029, 0.3342, 0.5841], ["Si", 0.167, 0.6677, 0.5434], ["Si", 0.334, 0.0008, 0.5435], ["Si", 0.1667, 0.1657, 0.5437], ["Si", 0.3327, 0.5003, 0.5429], ["Si", 0.5002, 0.8339, 0.543], ["Si", 0.5003, 0.333, 0.5426], ["Si", 0.6678, 0.6667, 0.5424], ["Si", 0.8343, 0.0002, 0.5429], ["Si", 0.6674, 0.166, 0.543], ["Si", 0.8343, 0.5006, 0.5427], ["Si", 0.0001, 0.8327, 0.5437], ["Si", 0.0003, 0.3334, 0.5429], ["C", 0.1667, 0.5, 0.5292], ["C", 0.3333, 0.8333, 0.5292], ["C", 0.1667, 1.0, 0.5292], ["C", 0.3333, 0.3333, 0.5292], ["C", 0.5, 0.6667, 0.5292], ["C", 0.5, 0.1667, 0.5292], ["C", 0.6667, 0.5, 0.5292], ["C", 0.8333, 0.8333, 0.5292], ["C", 0.6667, 1.0, 0.5292], ["C", 0.8333, 0.3333, 0.5292], ["C", 0.0, 0.6667, 0.5292], ["C", 0.0, 0.1667, 0.5292], ["Si", 0.1667, 0.5, 0.4879], ["Si", 0.3333, 0.8333, 0.4879], ["Si", 0.1667, 1.0, 0.4879], ["Si", 0.3333, 0.3333, 0.4879], ["Si", 0.5, 0.6667, 0.4879], ["Si", 0.5, 0.1667, 0.4879], ["Si", 0.6667, 0.5, 0.4879], ["Si", 0.8333, 0.8333, 0.4879], ["Si", 0.6667, 1.0, 0.4879], ["Si", 0.8333, 0.3333, 0.4879], ["Si", 0.0, 0.6667, 0.4879], ["Si", 0.0, 0.1667, 0.4879], ["C", 0.1667, 0.6667, 0.4741], ["C", 0.3333, 0.0, 0.4741], ["C", 0.1667, 0.1667, 0.4741], ["C", 0.3333, 0.5, 0.4741], ["C", 0.5, 0.8333, 0.4741], ["C", 0.5, 0.3333, 0.4741], ["C", 0.6667, 0.6667, 0.4741], ["C", 0.8333, 0.0, 0.4741], ["C", 0.6667, 0.1667, 0.4741], ["C", 0.8333, 0.5, 0.4741], ["C", 0.0, 0.8333, 0.4741], ["C", 0.0, 0.3333, 0.4741], ["Si", 0.1667, 0.6667, 0.4329], ["Si", 0.3333, 0.0, 0.4329], ["Si", 0.1667, 0.1667, 0.4329], ["Si", 0.3333, 0.5, 0.4329], ["Si", 0.5, 0.8333, 0.4329], ["Si", 0.5, 0.3333, 0.4329], ["Si", 0.6667, 0.6667, 0.4329], ["Si", 0.8333, 0.0, 0.4329], ["Si", 0.6667, 0.1667, 0.4329], ["Si", 0.8333, 0.5, 0.4329], ["Si", 0.0, 0.8333, 0.4329], ["Si", 0.0, 0.3333, 0.4329], ["C", 1.0, 0.5, 0.4193], ["C", 0.1667, 0.8333, 0.4193], ["C", 0.0, 0.0, 0.4193], ["C", 0.1667, 0.3333, 0.4193], ["C", 0.3333, 0.6667, 0.4193], ["C", 0.3333, 0.1667, 0.4193], ["C", 0.5, 0.5, 0.4193], ["C", 0.6667, 0.8333, 0.4193], ["C", 0.5, 1.0, 0.4193], ["C", 0.6667, 0.3333, 0.4193], ["C", 0.8333, 0.6667, 0.4193], ["C", 0.8333, 0.1667, 0.4193], ["Si", 1.0, 0.5, 0.378], ["Si", 0.1667, 0.8333, 0.378], ["Si", 0.0, 0.0, 0.378], ["Si", 0.1667, 0.3333, 0.378], ["Si", 0.3333, 0.6667, 0.378], ["Si", 0.3333, 0.1667, 0.378], ["Si", 0.5, 0.5, 0.378], ["Si", 0.6667, 0.8333, 0.378], ["Si", 0.5, 1.0, 0.378], ["Si", 0.6667, 0.3333, 0.378], ["Si", 0.8333, 0.6667, 0.378], ["Si", 0.8333, 0.1667, 0.378], ["C", 0.1667, 0.6667, 0.3643], ["C", 0.3333, 0.0, 0.3643], ["C", 0.1667, 0.1667, 0.3643], ["C", 0.3333, 0.5, 0.3643], ["C", 0.5, 0.8333, 0.3643], ["C", 0.5, 0.3333, 0.3643], ["C", 0.6667, 0.6667, 0.3643], ["C", 0.8333, 0.0, 0.3643], ["C", 0.6667, 0.1667, 0.3643], ["C", 0.8333, 0.5, 0.3643], ["C", 0.0, 0.8333, 0.3643], ["C", 0.0, 0.3333, 0.3643], ["H", 0.1667, 0.6667, 0.3409], ["H", 0.3333, 0.0, 0.3409], ["H", 0.1667, 0.1667, 0.3409], ["H", 0.3333, 0.5, 0.3409], ["H", 0.5, 0.8333, 0.3409], ["H", 0.5, 0.3333, 0.3409], ["H", 0.6667, 0.6667, 0.3409], ["H", 0.8333, 0.0, 0.3409], ["H", 0.6667, 0.1667, 0.3409], ["H", 0.8333, 0.5, 0.3409], ["H", 0.0, 0.8333, 0.3409], ["H", 0.0, 0.3333, 0.3409], ["Si", 0.0018, 0.5032, 0.9994], ["Si", 0.1684, 0.8344, 0.9984], ["Si", 1.0, 0.9984, 0.9993], ["Si", 0.1685, 0.3293, 0.9993], ["Si", 0.3278, 0.6606, 0.0009], ["Si", 0.3358, 0.1673, 0.0007], ["Si", 0.4988, 0.5009, 0.9983], ["Si", 0.6632, 0.833, 0.0006], ["Si", 0.4967, 0.9988, 0.9987], ["Si", 0.6674, 0.3371, 0.998], ["Si", 0.8334, 0.6663, 0.9978], ["Si", 0.8333, 0.1676, 0.0071], ["C", 0.1657, 0.6672, 0.0138], ["C", 0.334, 0.0, 0.0138], ["C", 0.1657, 0.1638, 0.0136], ["C", 0.332, 0.497, 0.0138], ["C", 0.4968, 0.8317, 0.0135], ["C", 0.5021, 0.3356, 0.0133], ["C", 0.6673, 0.6676, 0.0127], ["C", 0.8331, 0.9998, 0.0136], ["C", 0.6654, 0.1676, 0.0125], ["C", 0.8339, 0.5007, 0.0126], ["C", 0.9992, 0.832, 0.0128], ["C", 0.0017, 0.3344, 0.0132], ["Si", 0.1662, 0.6673, 0.0547], ["Si", 0.333, 0.9993, 0.0546], ["Si", 0.1668, 0.1659, 0.0546], ["Si", 0.3335, 0.499, 0.0546], ["Si", 0.4985, 0.8324, 0.0547], ["Si", 0.5007, 0.3344, 0.0544], ["Si", 0.6665, 0.6661, 0.0542], ["Si", 0.8336, 0.9994, 0.0556], ["Si", 0.6656, 0.167, 0.0551], ["Si", 0.8333, 0.5009, 0.0542], ["Si", 0.0002, 0.8328, 0.0541], ["Si", 0.0009, 0.3342, 0.0554], ["C", 0.1667, 0.5, 0.0685], ["C", 0.3333, 0.8333, 0.0685], ["C", 0.1667, 1.0, 0.0685], ["C", 0.3333, 0.3333, 0.0685], ["C", 0.5, 0.6667, 0.0685], ["C", 0.5, 0.1667, 0.0685], ["C", 0.6667, 0.5, 0.0685], ["C", 0.8333, 0.8333, 0.0685], ["C", 0.6667, 1.0, 0.0685], ["C", 0.8333, 0.3333, 0.0685], ["C", 0.0, 0.6667, 0.0685], ["C", 0.0, 0.1667, 0.0685], ["Si", 0.1667, 0.5, 0.1098], ["Si", 0.3333, 0.8333, 0.1098], ["Si", 0.1667, 1.0, 0.1098], ["Si", 0.3333, 0.3333, 0.1098], ["Si", 0.5, 0.6667, 0.1098], ["Si", 0.5, 0.1667, 0.1098], ["Si", 0.6667, 0.5, 0.1098], ["Si", 0.8333, 0.8333, 0.1098], ["Si", 0.6667, 1.0, 0.1098], ["Si", 0.8333, 0.3333, 0.1098], ["Si", 0.0, 0.6667, 0.1098], ["Si", 0.0, 0.1667, 0.1098], ["C", 0.1667, 0.6667, 0.1236], ["C", 0.3333, 0.0, 0.1236], ["C", 0.1667, 0.1667, 0.1236], ["C", 0.3333, 0.5, 0.1236], ["C", 0.5, 0.8333, 0.1236], ["C", 0.5, 0.3333, 0.1236], ["C", 0.6667, 0.6667, 0.1236], ["C", 0.8333, 0.0, 0.1236], ["C", 0.6667, 0.1667, 0.1236], ["C", 0.8333, 0.5, 0.1236], ["C", 0.0, 0.8333, 0.1236], ["C", 0.0, 0.3333, 0.1236], ["Si", 0.1667, 0.6667, 0.1648], ["Si", 0.3333, 0.0, 0.1648], ["Si", 0.1667, 0.1667, 0.1648], ["Si", 0.3333, 0.5, 0.1648], ["Si", 0.5, 0.8333, 0.1648], ["Si", 0.5, 0.3333, 0.1648], ["Si", 0.6667, 0.6667, 0.1648], ["Si", 0.8333, 0.0, 0.1648], ["Si", 0.6667, 0.1667, 0.1648], ["Si", 0.8333, 0.5, 0.1648], ["Si", 0.0, 0.8333, 0.1648], ["Si", 0.0, 0.3333, 0.1648], ["C", 1.0, 0.5, 0.1784], ["C", 0.1667, 0.8333, 0.1784], ["C", 0.0, 0.0, 0.1784], ["C", 0.1667, 0.3333, 0.1784], ["C", 0.3333, 0.6667, 0.1784], ["C", 0.3333, 0.1667, 0.1784], ["C", 0.5, 0.5, 0.1784], ["C", 0.6667, 0.8333, 0.1784], ["C", 0.5, 1.0, 0.1784], ["C", 0.6667, 0.3333, 0.1784], ["C", 0.8333, 0.6667, 0.1784], ["C", 0.8333, 0.1667, 0.1784], ["Si", 1.0, 0.5, 0.2197], ["Si", 0.1667, 0.8333, 0.2197], ["Si", 0.0, 0.0, 0.2197], ["Si", 0.1667, 0.3333, 0.2197], ["Si", 0.3333, 0.6667, 0.2197], ["Si", 0.3333, 0.1667, 0.2197], ["Si", 0.5, 0.5, 0.2197], ["Si", 0.6667, 0.8333, 0.2197], ["Si", 0.5, 1.0, 0.2197], ["Si", 0.6667, 0.3333, 0.2197], ["Si", 0.8333, 0.6667, 0.2197], ["Si", 0.8333, 0.1667, 0.2197], ["C", 0.1667, 0.6667, 0.2334], ["C", 0.3333, 0.0, 0.2334], ["C", 0.1667, 0.1667, 0.2334], ["C", 0.3333, 0.5, 0.2334], ["C", 0.5, 0.8333, 0.2334], ["C", 0.5, 0.3333, 0.2334], ["C", 0.6667, 0.6667, 0.2334], ["C", 0.8333, 0.0, 0.2334], ["C", 0.6667, 0.1667, 0.2334], ["C", 0.8333, 0.5, 0.2334], ["C", 0.0, 0.8333, 0.2334], ["C", 0.0, 0.3333, 0.2334], ["H", 0.1667, 0.6667, 0.2568], ["H", 0.3333, 0.0, 0.2568], ["H", 0.1667, 0.1667, 0.2568], ["H", 0.3333, 0.5, 0.2568], ["H", 0.5, 0.8333, 0.2568], ["H", 0.5, 0.3333, 0.2568], ["H", 0.6667, 0.6667, 0.2568], ["H", 0.8333, 0.0, 0.2568], ["H", 0.6667, 0.1667, 0.2568], ["H", 0.8333, 0.5, 0.2568], ["H", 0.0, 0.8333, 0.2568], ["H", 0.0, 0.3333, 0.2568], ["O", 0.1773, 0.7225, 0.7463], ["Y", 0.2646, 0.235, 0.7294], ["Y", 0.8096, 0.8209, 0.9338], ["Y", 0.4923, 0.3392, 0.9346], ["Y", 0.406, 0.9017, 0.739], ["Si", 0.9189, 0.2508, 0.8874], ["O", 0.1997, 0.776, 0.8441], ["Y", 0.8498, 0.0911, 0.7261], ["O", 0.1739, 0.8428, 0.9632], ["O", 0.8519, 0.8316, 0.8391], ["O", 0.674, 0.3146, 0.7857], ["Y", 0.3392, 0.5046, 0.6604], ["Y", 0.0062, 0.9846, 0.8069], ["O", 0.9356, 0.1449, 0.8142], ["O", 0.3124, 0.0449, 0.7222], ["O", 0.8539, 0.1704, 0.6341], ["O", 0.5963, 0.7865, 0.8021], ["O", 0.1609, 0.0248, 0.8429], ["O", 0.8567, 0.5208, 0.7431], ["O", 0.1631, 0.323, 0.9641], ["Y", 0.7518, 0.1562, 0.7902], ["O", 0.4972, 0.5019, 0.963], ["O", 0.2586, 0.4327, 0.7466], ["O", 0.9479, 0.5321, 0.691], ["O", 0.6652, 0.8456, 0.965], ["O", 0.4834, 0.3544, 0.7503], ["O", 0.2279, 0.5607, 0.6914], ["O", 0.9919, 0.8815, 0.9059], ["O", 0.6032, 0.7446, 0.9076], ["O", 0.3604, 0.1881, 0.6355], ["Y", 0.8028, 0.7901, 0.6657], ["O", 0.6724, 0.826, 0.6317], ["O", 0.6017, 0.2304, 0.6864], ["Si", 0.4625, 0.6562, 0.8863], ["O", 0.6697, 0.343, 0.9624], ["O", 0.0058, 0.4998, 0.6338], ["Si", 0.6563, 0.8016, 0.7693], ["O", 0.3265, 0.6452, 0.9049], ["O", 0.5006, 0.5032, 0.6308], ["O", 0.3384, 0.6814, 0.6345], ["O", 0.4997, 0.9975, 0.9635], ["O", 0.3129, 0.1852, 0.9061], ["O", 0.6257, 0.0539, 0.829], ["Y", 0.832, 0.3216, 0.6621], ["Y", 0.449, 0.5799, 0.8246], ["Y", 0.857, 0.4949, 0.9293], ["O", 0.4955, 0.7608, 0.8577], ["O", 0.9187, 0.5659, 0.8272], ["Y", 0.6942, 0.3917, 0.855], ["O", 0.0979, 0.3325, 0.8807], ["O", 0.201, 0.5418, 0.8116], ["O", 0.8587, 0.3218, 0.8628], ["O", 0.6668, 0.4258, 0.9005], ["O", 0.6419, 0.0939, 0.744], ["O", 0.4691, 0.2146, 0.8438], ["Y", 0.5012, 0.5655, 0.7264], ["O", 0.958, 0.2779, 0.6956], ["O", 0.9995, 0.7959, 0.7825], ["Y", 0.1567, 0.7215, 0.7958], ["O", 0.8087, 0.9545, 0.7664], ["Y", 0.0786, 0.5323, 0.8564], ["Y", 0.0124, 0.8004, 0.864], ["O", 0.6947, 0.524, 0.7017], ["Y", 0.6399, 0.2974, 0.7348], ["Y", 0.0838, 0.4792, 0.7277], ["Y", 0.2654, 0.2417, 0.8644], ["Y", 0.5592, 0.8727, 0.6651], ["Y", 0.3782, 0.0515, 0.669], ["O", 0.9439, 0.765, 0.7054], ["O", 0.3389, 0.1701, 0.9654], ["Y", 0.5718, 0.4039, 0.6617], ["O", 0.9836, 0.9789, 0.6357], ["O", 0.8316, 0.0764, 0.8868], ["Y", 0.7285, 0.9425, 0.8485], ["O", 0.3185, 0.6486, 0.9652], ["O", 0.0529, 0.0728, 0.7109], ["O", 0.6811, 0.3365, 0.6315], ["O", 0.3499, 0.9436, 0.7898], ["O", 0.5086, 0.0064, 0.6349], ["O", 0.5323, 0.7813, 0.7451], ["O", 0.1876, 0.8573, 0.636], ["Y", 0.4775, 0.8171, 0.94], ["O", 0.3756, 0.3595, 0.6899], ["O", 0.948, 0.2893, 0.7588], ["Y", 0.1553, 0.6776, 0.6638], ["Y", 0.0281, 0.1536, 0.6653], ["Y", 0.1707, 0.008, 0.9364], ["Y", 0.1524, 0.4629, 0.9341], ["Y", 0.1282, 0.3268, 0.7895], ["O", 0.6006, 0.4911, 0.8181], ["Y", 0.7887, 0.5719, 0.7895], ["O", 0.426, 0.5011, 0.8725], ["O", 0.3025, 0.3423, 0.8182], ["O", 0.9955, 0.6105, 0.891], ["Y", 0.4004, 0.9832, 0.8363], ["O", 0.0104, 0.503, 0.964], ["O", 0.1661, 0.3288, 0.6343], ["Si", 0.8631, 0.5919, 0.7112], ["O", 0.8316, 0.6635, 0.9615], ["O", 0.6796, 0.6657, 0.7604], ["O", 0.7812, 0.9768, 0.6842], ["O", 0.5582, 0.6714, 0.6827], ["Y", 0.4428, 0.2718, 0.7975], ["O", 0.3754, 0.8655, 0.6892], ["O", 0.9183, 0.3237, 0.9188], ["Y", 0.0897, 0.9047, 0.7403], ["O", 0.1688, 0.1275, 0.7722], ["O", 0.9876, 0.9897, 0.9635], ["O", 0.816, 0.6473, 0.6346]]}, "definitions": "The barrier for holes is the channel's valence edge less the insulator's, and that for electrons is the insulator's conduction edge less the channel's. By our own rule, the glass's valence edge passes over one filled level for every 20 anions, which in oxides usually puts it 0.2 to 0.7 eV under the highest, and with nitrogen can put it further. Its conduction edge passes over up to as many empty levels that are spread over fewer than ten atoms.", "run_times": ["r²SCAN and HSE06 on the channel's crystal (8 atoms): 8 s on 16 vCPUs (Intel Xeon).", "melt, quench and vibrations of the glass with PET-MAD, 6 runs (102 atoms): 940 to 2,115 s each on 4 vCPUs (AMD EPYC, Intel Xeon).", "r²SCAN relaxation of the glass in the DFT code, 6 runs (102 atoms): 167 to 469 s each on 16 vCPUs (AMD EPYC, Intel Xeon).", "levels of the glass in the DFT code, once with HSE06 and twice with dielectric-dependent PBE0, 6 runs (102 atoms): 212 to 444 s each on 16 vCPUs (AMD EPYC, Intel Xeon).", "melt and quench of the insulator on the channel with PET-MAD, 10 runs (277 atoms): 770 to 5,447 s each on 16 vCPUs (AMD EPYC, Intel Xeon).", "r²SCAN relaxation of the stack in the DFT code, 10 runs (373 atoms): 178 to 652 s each on 16 vCPUs (AMD EPYC, Intel Xeon)."]}